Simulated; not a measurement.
{"formula": "Cs3BAs2", "space_group": "C2/c", "property": "band gap", "method": {"name": "HSE06, without phonons or spin–orbit coupling, but for the values that name the coupling", "program": "dft", "known_error": "In our tests on 150 semiconductors to which it gave 1 to 4 eV, HSE06 missed the measured gap by 0.3 eV on average, and was up to about 1 eV too narrow in ionic ones."}, "notes": ["HSE06's band edges were sought on its k-mesh, at points where the ground state's bands lie at or near their edges, and where its own levels pointed to a narrower gap. So a place that symmetry doesn't fix is usually taken from those bands, and is only rough.", "Coordinates of k are in the reciprocal axes of the conventional cell."], "values": {"band_gap_eV": 2.29, "gap_type": "indirect", "valence_top_at": "near k = (0.53, 0.03, −0.55)", "conduction_bottom_at": "Γ", "least_direct_gap_eV": 2.39, "least_direct_gap_at": "near k = (0.62, 0.05, −0.38)", "band_gap_with_spin_orbit_eV": 2.26}, "measured": ["Measured on Cs3BAs2 (monoclinic): band gap 1.8 eV (single crystal)."], "structure": {"cell": {"a": 9.971, "b": 9.782, "c": 10.051, "beta": 110.31}, "sites": [["Cs", "4e", 0, 0.1546, 0.25], ["Cs", "8f", 0.2035, 0.4476, 0.9826], ["B", "4e", 0, 0.787, 0.25], ["As", "8f", 0.122, 0.2152, 0.645]], "relaxed_in": "r²SCAN+rVV10", "starting_structure": "a calculated one from the Materials Project"}, "ground_state": {"method": "r²SCAN+rVV10", "program": "dft", "energy_above_hull_meV_per_atom": 0, "band_gap_eV": 1.93, "magnetic_order": "none"}, "notes_on_the_results": {"notes": ["The gap with spin–orbit coupling is HSE06's, less the 0.03 eV that the coupling takes from the gap in r²SCAN on this structure."]}, "run_times": {"this_property": ["HSE06 single point with band energies (12 atoms, 30 k-points, bands at 8 k-points): 25 s on 32 vCPUs (AMD EPYC).", "r²SCAN single point, 2 runs (12 atoms): 9 s (24 k-points) and 23 s (96 k-points) on 4 vCPUs (AMD EPYC).", "r²SCAN single point with band energies, 2 runs (12 atoms, 24 k-points): 9 s (bands at 35 k-points) and 12 s (bands at 79 k-points) on 16 vCPUs (AMD EPYC).", "r²SCAN single point with band energies (12 atoms, 24 k-points, bands at 30 k-points): 18 s on 4 vCPUs (AMD EPYC).", "r²SCAN+SOC single point with band energies (12 atoms, 24 k-points, with a search for the band edges over many further k-points): 29 s on 16 vCPUs (AMD EPYC).", "Together these used 30 vCPU-minutes.", "Of these, the runs added for a study of the band edges with spin–orbit coupling (methods run: r²SCAN, r²SCAN+SOC) used 17 vCPU-minutes.", "A calculation may also rest on runs that weren't added for it."]}}